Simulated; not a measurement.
{"formula": "CrMoSe2S2", "space_group": "P-6m2", "property": "magnetic ground state among collinear orders", "method": {"name": "r²SCAN+rVV10", "program": "dft", "known_error": "On insulators without a U in our tests, it told rightly whether a magnet has a net moment or is an antiferromagnet in 124 of 135, missed measured ordered moments by 0.4 μB on average, and gave an order to 9 of 22 that really have none. Its competing phases and elements may have used one too. Put on one zero, their energies agreed within 0.13 meV per atom in nine of ten, but about one magnetic run in fifty ended in another state."}, "notes": ["The moments are spins alone, and a site's is that within a sphere whose radius is about 0.4 of its atom's shortest bond."], "caution": "Some of these results are doubtful; see the notes after them.", "structure": {"cell": {"a": 3.221, "c": 12.692}, "sites": [["Cr", "1a", 0, 0, 0], ["Mo", "1d", "1/3", "2/3", 0.5], ["Se", "2h", "1/3", "2/3", 0.1254], ["S", "2g", 0, 0, 0.3786]], "relaxed_in": "r²SCAN+rVV10", "starting_structure": "a calculated one, made by putting other elements into a structure from the Materials Project or the Crystallography Open Database and relaxing it with the learned potential PET-OMat"}, "values": {"magnetic_order": "antiferromagnetic", "kind_of_order_is_decided_in_this_method": true, "net_moment_μB_per_formula_unit": 0.0, "site_moments_μB": {"Cr": [2.07, -2.07], "Se": [0.06, -0.06]}, "list_of_orders": [{"order": "the ground state's order (spins opposed in 2/3 of the Cr–Cr pairs at 3.26 Å, 1/3 at 5.64 Å and none at 12.61 Å)", "energy_meV_per_magnetic_atom": -218}, {"order": "spins opposed in 2/3 of the Cr–Cr pairs at 3.26 Å, 2/3 at 5.64 Å and all at 12.61 Å", "energy_meV_per_magnetic_atom": -159}, {"order": "spins opposed in 2/3 of the Cr–Cr pairs at 3.26 Å, 2/3 at 5.64 Å and none at 12.61 Å", "energy_meV_per_magnetic_atom": -158}, {"order": "spins opposed in 1/3 of the Cr–Cr pairs at 3.26 Å, 2/3 at 5.64 Å and none at 12.61 Å", "energy_meV_per_magnetic_atom": -107}, {"order": "parallel spins", "energy_meV_per_magnetic_atom": 0}]}, "ground_state": {"method": "r²SCAN+rVV10", "program": "dft", "energy_above_hull_meV_per_atom": 89}, "notes_on_the_results": {"notes": ["By their coarse meshes of k-points, the list's energies can be several meV off.", "The crystal's relaxation moved far from the starting structure.", "The crystal's relaxation began in space group Amm2 with 6 atoms in the primitive cell, and ended within 0.03 Å of the higher symmetry of space group P-6m2.", "Spins are opposed in 2/3 of the Cr–Cr pairs at 3.22 Å. The spins form (1 −2 0) layers 1.6 Å apart, two up and two down.", "This is the lowest state found from 11 collinear starts. The list's distances and energies, per Cr, are from rougher runs with fewer k-points, on the structure relaxed from parallel spins. With the two compared states relaxed and with the full k-points, this state lies 236 meV per Cr below parallel spins. The list leaves out further states, from +0.4 up.", "Calculated moments can open a gap as narrow as this crystal's in one that is really a metal, as r²SCAN's do in TaSe₂, though a real gap may also be wider."]}}